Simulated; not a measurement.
{"material": "amorphous Mg₀.₈Si₀.₂O₀.₇₃N₀.₃₁ on monolayer MoS₂", "family": "amorphous insulators on monolayer channels", "design": {"channel": "MoS2", "host": "Mg", "guest": "Si", "share": 0.2, "nitrogen": 0.3}, "what": "one periodic stack of amorphous Mg₀.₈Si₀.₂O₀.₇₃N₀.₃₁ and monolayer MoS₂, with two interfaces", "formula": "Mg58Mo12H8N24O56S24Si15", "method": "A stack is periodic, with one perfect trigonal prismatic sheet of 12 formula units between the two faces of a film of the insulator. The film was melted and quenched alone by the learned potential PET-MAD, with every mass set to 25 u, and four hydrogens on each face, which extra anions balance (two H₂O in an oxide). Restraints kept it within 21 Å, the anions apart, and each hydrogen on an anion near its face. That potential, with D3's dispersion, laid the sheet on the film and set the stack's height. Then r²SCAN+rVV10 relaxed its atoms for up to about eight steps at Γ, and r²SCAN at one other k-point lined up the sheet and the film's middle by the potentials at their atoms. The insulator's edges are medians over 6 cells of the glass alone, which PET-MAD quenched and r²SCAN relaxed. They are from PBE0 with 1/ε∞ of exact exchange, in one snapshot of PET-MAD's zero-point and 300 K vibrations. The sheet is cut from the 2H crystal, as r²SCAN+rVV10 relaxes that. Its edges are the free sheet's in HSE06, each moved as spin–orbit coupling moves r²SCAN's. The code is our DFT code, but for the crystal, the spin–orbit shifts and the glass's ε∞, which are VASP's.", "check_against_measurements": {"summary": "This method failed its check, against 20 barriers for holes by photoemission on MoS₂ and WS₂ of one or more layers. A change of insulator was 1.31 eV off (root mean square), where 0.5 was allowed and predicting no change gives 1.28. The values were 1.0 eV off, and the worst, one each of TiO₂ and ZnO, 2.5 eV. Three changes of channel on silica were 0.95 eV off, against 0.57. Six conduction edges by internal photoemission were from 0.4 eV too low to 1.4 eV too high. These figures are from before hydrogen was tethered to the anions in the melt. The channel's gap, which the barrier for electrons subtracts, is unchecked, as are the density, the permittivity and the bonds.", "properties": {}}, "caveats": ["The barriers rest on the dipoles of the film's faces, which the potential and the assumed amount of hydrogen set, and the standard errors leave that out. The potential feels no long-range field, and nothing keeps a film unpolarised. So a stack's barriers are for the film's middle, between faces whose own can differ by 2 eV. An insulator that is grown on a sheet may meet it quite differently, and its screening of the sheet's gap isn't included.", "A stack has a gap if r²SCAN gives it over 0.3 eV at its one k-point. The others are averaged in, and the mean is unsound if they are the majority.", "By our own rule, a cell is partly crystallised if its cations' strongest Bragg peak is over half a perfect crystal's. Glassy ones have 0.15 to 0.4 of it, and some lie between.", "The hybrid's gaps of these glasses can miss those of real films by about 2 eV either way. Silica's is 9.9 eV against a measured 8.9 (Afanas'ev and Stesmans, 2000).", "The quick quench leaves defects in some films, such as molecules of water, or silicon with under four anions."], "this_stack": {"electron_barrier_ev": null, "hole_barrier_ev": null, "r2scan_gap_at_one_k_point_ev": 0.147}, "mean_of_all_stacks": {"electron_barrier_ev": null, "hole_barrier_ev": null, "percent_with_a_gap": 31.25}, "partly_crystallised": false, "strongest_bragg_peak_of_the_cations": 0.206, "closest_pair_across_without_hydrogen": {"atoms": "S–N", "angstrom": 3.1}, "hydrogens_on_no_anion": 0, "oxygens_with_two_or_more_hydrogens": 0, "silicons_with_under_four_anions": 0, "quench_ps": 15.0, "structure_from_learned_potential": {"lattice_angstrom": [[11.0, 0.0, 0.0], [-5.5, 9.526, 0.0], [0.0, 0.0, 26.206]], "sites_fractional": [["Mo", 0.161, 0.669, 0.0592], ["S", 0.8291, 0.3384, 0.9983], ["S", 0.8269, 0.3341, 0.1174], ["Mo", 0.3269, 0.0009, 0.0581], ["S", 0.9926, 0.6674, 0.0015], ["S", 0.993, 0.6694, 0.1182], ["Mo", 0.162, 0.1687, 0.0572], ["S", 0.8267, 0.8337, 0.998], ["S", 0.8299, 0.8406, 0.1155], ["Mo", 0.3274, 0.5022, 0.0582], ["S", 0.9964, 0.1717, 0.9977], ["S", 0.9942, 0.1688, 0.1164], ["Mo", 0.4937, 0.8351, 0.0581], ["S", 0.16, 0.5034, 0.9996], ["S", 0.1602, 0.5009, 0.1178], ["Mo", 0.4936, 0.3355, 0.0577], ["S", 0.1613, 0.0005, 0.9983], ["S", 0.1615, 0.003, 0.1172], ["Mo", 0.6612, 0.6684, 0.0581], ["S", 0.3282, 0.3369, 0.9982], ["S", 0.3272, 0.3351, 0.1171], ["Mo", 0.8276, 0.0031, 0.0561], ["S", 0.4952, 0.6691, 0.9996], ["S", 0.4942, 0.6694, 0.1175], ["Mo", 0.6606, 0.1691, 0.0573], ["S", 0.3262, 0.8338, 0.9991], ["S", 0.3286, 0.8365, 0.1181], ["Mo", 0.826, 0.501, 0.0588], ["S", 0.4913, 0.1677, 0.999], ["S", 0.4943, 0.1691, 0.117], ["Mo", 0.9946, 0.8364, 0.058], ["S", 0.6612, 0.5018, 0.9986], ["S", 0.6592, 0.5002, 0.1173], ["Mo", 0.9942, 0.3363, 0.0578], ["S", 0.6587, 0.0009, 0.9977], ["S", 0.662, 0.0031, 0.1165], ["Mg", 0.1324, 0.4011, 0.5654], ["Mg", 0.3709, 0.1193, 0.5699], ["O", 0.2268, 0.9732, 0.4469], ["O", 0.8924, 0.5056, 0.4341], ["Si", 0.6431, 0.4891, 0.587], ["O", 0.0201, 0.4551, 0.6095], ["Si", 0.7789, 0.0435, 0.7703], ["Mg", 0.7719, 0.205, 0.8457], ["Mg", 0.3346, 0.3231, 0.6269], ["Mg", 0.6346, 0.5832, 0.2852], ["O", 0.8536, 0.3961, 0.5263], ["Mg", 0.7837, 0.902, 0.8715], ["Si", 0.9708, 0.3462, 0.3012], ["O", 0.1809, 0.7529, 0.5971], ["Mg", 0.0418, 0.9497, 0.4786], ["O", 0.0917, 0.3127, 0.2799], ["Mg", 0.4552, 0.0575, 0.8463], ["N", 0.1796, 0.2747, 0.8228], ["O", 0.4912, 0.8148, 0.6198], ["O", 0.1712, 0.3488, 0.3845], ["Mg", 0.1471, 0.9083, 0.2752], ["O", 0.6159, 0.2037, 0.8886], ["O", 0.1445, 0.3794, 0.7273], ["Mg", 0.9817, 0.1595, 0.3855], ["Mg", 0.4457, 0.5702, 0.5255], ["O", 0.1119, 0.1685, 0.4552], ["N", 0.9019, 0.9885, 0.7562], ["Mg", 0.2767, 0.047, 0.6795], ["Mg", 0.3256, 0.8155, 0.6506], ["N", 0.3574, 0.9311, 0.5284], ["O", 0.3523, 0.251, 0.4001], ["O", 0.9708, 0.9872, 0.8925], ["O", 0.9565, 0.7298, 0.2585], ["O", 0.4953, 0.0267, 0.4333], ["Mg", 0.2278, 0.9517, 0.7819], ["N", 0.2812, 0.0789, 0.8495], ["Mg", 0.1017, 0.1364, 0.2859], ["O", 0.8201, 0.4375, 0.8287], ["Mg", 0.1018, 0.1718, 0.7495], ["O", 0.0665, 0.4279, 0.4802], ["Mg", 0.5106, 0.3714, 0.4718], ["Mg", 0.1163, 0.7691, 0.4279], ["Mg", 0.4684, 0.3034, 0.3365], ["O", 0.8812, 0.232, 0.3439], ["O", 0.965, 0.3093, 0.8742], ["Mg", 0.2521, 0.7174, 0.8576], ["N", 0.7591, 0.2196, 0.6109], ["N", 0.9045, 0.7639, 0.4349], ["Mg", 0.3478, 0.4767, 0.8357], ["O", 0.8651, 0.2253, 0.7693], ["Mg", 0.5036, 0.0274, 0.7438], ["Si", 0.8736, 0.8179, 0.2533], ["Mg", 0.0314, 0.7577, 0.7119], ["Si", 0.8186, 0.595, 0.4113], ["O", 0.5163, 0.3297, 0.6032], ["N", 0.2967, 0.1265, 0.2958], ["O", 0.9438, 0.5487, 0.7196], ["O", 0.7565, 0.704, 0.732], ["O", 0.8423, 0.3495, 0.2667], ["O", 0.2324, 0.8534, 0.71], ["O", 0.9369, 0.788, 0.6554], ["N", 0.0781, 0.6788, 0.5028], ["O", 0.7837, 0.8063, 0.3059], ["Mg", 0.5096, 0.8693, 0.5479], ["O", 0.5843, 0.2, 0.7877], ["Mg", 0.0846, 0.9091, 0.8701], ["O", 0.8201, 0.0957, 0.4317], ["Mg", 0.6355, 0.9909, 0.656], ["Mg", 0.8896, 0.5473, 0.2899], ["Si", 0.2515, 0.306, 0.4281], ["O", 0.5751, 0.1498, 0.2391], ["Si", 0.6671, 0.2794, 0.2749], ["N", 0.4087, 0.6121, 0.7727], ["O", 0.5805, 0.7831, 0.4126], ["Mg", 0.1883, 0.7079, 0.333], ["O", 0.2532, 0.7022, 0.4021], ["Mg", 0.0448, 0.1839, 0.8819], ["Mg", 0.9574, 0.2136, 0.485], ["N", 0.3517, 0.616, 0.8893], ["N", 0.0682, 0.7001, 0.8844], ["Mg", 0.0257, 0.0492, 0.5934], ["O", 0.6068, 0.223, 0.3341], ["Mg", 0.8335, 0.8851, 0.6847], ["Si", 0.8617, 0.8213, 0.7783], ["N", 0.3737, 0.8786, 0.8045], ["Si", 0.8216, 0.1141, 0.582], ["Si", 0.9737, 0.507, 0.4876], ["Si", 0.3853, 0.0306, 0.4746], ["O", 0.3224, 0.6763, 0.5218], ["Mg", 0.0613, 0.4843, 0.6825], ["Si", 0.3118, 0.5119, 0.7232], ["N", 0.8008, 0.5084, 0.6053], ["Mg", 0.0578, 0.3692, 0.8013], ["Si", 0.3011, 0.2181, 0.8144], ["O", 0.0594, 0.5169, 0.3127], ["O", 0.2855, 0.8364, 0.271], ["Mg", 0.5866, 0.5904, 0.7771], ["Mg", 0.5345, 0.8316, 0.7953], ["O", 0.552, 0.9389, 0.3368], ["O", 0.1275, 0.8431, 0.351], ["Mg", 0.4899, 0.293, 0.7463], ["Mg", 0.9635, 0.4803, 0.8874], ["Mg", 0.4673, 0.0183, 0.2924], ["O", 0.8332, 0.6045, 0.3502], ["Si", 0.23, 0.7564, 0.5374], ["Mg", 0.4491, 0.6201, 0.6346], ["N", 0.0104, 0.8153, 0.7867], ["Mg", 0.6121, 0.2522, 0.6476], ["O", 0.6331, 0.6196, 0.6158], ["O", 0.6227, 0.7584, 0.5176], ["Mg", 0.6899, 0.1255, 0.3789], ["N", 0.2802, 0.1495, 0.7481], ["O", 0.7363, 0.7493, 0.823], ["N", 0.3656, 0.4554, 0.46], ["Mg", 0.9329, 0.8321, 0.3593], ["Mg", 0.6086, 0.7953, 0.3363], ["Mg", 0.9848, 0.7329, 0.5898], ["N", 0.4749, 0.5576, 0.3279], ["O", 0.1258, 0.5733, 0.8042], ["Mg", 0.7388, 0.816, 0.5809], ["O", 0.6517, 0.5167, 0.4262], ["Mg", 0.783, 0.576, 0.6797], ["N", 0.9872, 0.196, 0.5582], ["O", 0.6208, 0.5104, 0.5267], ["N", 0.709, 0.0012, 0.8316], ["O", 0.2735, 0.6211, 0.6882], ["O", 0.3992, 0.4635, 0.6863], ["N", 0.6404, 0.9591, 0.7302], ["Mg", 0.4481, 0.8508, 0.4], ["Mg", 0.6191, 0.3519, 0.8434], ["O", 0.3285, 0.4702, 0.5849], ["O", 0.4375, 0.1859, 0.4986], ["N", 0.7234, 0.7088, 0.2172], ["Mg", 0.2646, 0.4503, 0.3222], ["O", 0.472, 0.0583, 0.6682], ["Mg", 0.2666, 0.7138, 0.7561], ["Mg", 0.5164, 0.581, 0.4053], ["N", 0.4702, 0.3854, 0.8138], ["N", 0.8138, 0.9886, 0.6249], ["Mg", 0.2203, 0.0509, 0.3735], ["Si", 0.8569, 0.3908, 0.5899], ["O", 0.0397, 0.0401, 0.3529], ["N", 0.2223, 0.1127, 0.6165], ["O", 0.7049, 0.0245, 0.5353], ["O", 0.6571, 0.4228, 0.2725], ["O", 0.9221, 0.8515, 0.5435], ["Mg", 0.9762, 0.6249, 0.8083], ["O", 0.6552, 0.3813, 0.7052], ["Mg", 0.2494, 0.5637, 0.4522], ["Mg", 0.7827, 0.3581, 0.7541], ["O", 0.0025, 0.9726, 0.2426], ["Mg", 0.6939, 0.9237, 0.4676], ["Mg", 0.7627, 0.6981, 0.4954], ["H", 0.2968, 0.7999, 0.239], ["H", 0.6666, 0.7516, 0.2037], ["H", 0.737, 0.6583, 0.1872], ["H", 0.3538, 0.1574, 0.2626], ["H", 0.059, 0.7182, 0.9218], ["H", 0.4492, 0.6828, 0.9031], ["H", 0.608, 0.1984, 0.9252], ["H", 0.2998, 0.5664, 0.9217]]}, "structure_after_r2scan": {"lattice_angstrom": [[11.0, 0.0, 0.0], [-5.5, 9.526, 0.0], [0.0, 0.0, 26.206]], "sites_fractional": [["Mo", 0.1199, 0.7053, 0.0622], ["S", 0.7878, 0.3728, 0.0019], ["S", 0.7867, 0.3716, 0.1214], ["Mo", 0.287, 0.0388, 0.062], ["S", 0.9526, 0.7059, 0.0031], ["S", 0.9529, 0.7057, 0.1214], ["Mo", 0.1199, 0.2045, 0.0616], ["S", 0.7861, 0.8715, 0.0016], ["S", 0.7879, 0.8755, 0.1203], ["Mo", 0.2866, 0.5383, 0.0622], ["S", 0.9539, 0.2053, 0.0018], ["S", 0.9532, 0.2048, 0.1212], ["Mo", 0.4537, 0.8728, 0.0627], ["S", 0.1202, 0.5389, 0.0025], ["S", 0.1196, 0.538, 0.1217], ["Mo", 0.452, 0.3702, 0.061], ["S", 0.1214, 0.0384, 0.0019], ["S", 0.121, 0.0393, 0.1214], ["Mo", 0.6204, 0.7055, 0.062], ["S", 0.2857, 0.3716, 0.0018], ["S", 0.2864, 0.3707, 0.1212], ["Mo", 0.7867, 0.0396, 0.061], ["S", 0.4545, 0.7071, 0.0038], ["S", 0.4537, 0.7051, 0.1221], ["Mo", 0.6199, 0.2055, 0.0617], ["S", 0.2871, 0.8717, 0.0026], ["S", 0.2863, 0.8722, 0.1221], ["Mo", 0.7863, 0.5381, 0.0617], ["S", 0.4524, 0.204, 0.0018], ["S", 0.4536, 0.2056, 0.1214], ["Mo", 0.9542, 0.8734, 0.0617], ["S", 0.6198, 0.5386, 0.0018], ["S", 0.6171, 0.5349, 0.1201], ["Mo", 0.9536, 0.3717, 0.0618], ["S", 0.6185, 0.0376, 0.0022], ["S", 0.6215, 0.0403, 0.1215], ["Mg", 0.1398, 0.3908, 0.5646], ["Mg", 0.378, 0.1094, 0.5694], ["O", 0.2352, 0.9662, 0.4467], ["O", 0.9011, 0.497, 0.4302], ["Si", 0.6483, 0.4779, 0.5858], ["O", 0.0268, 0.4467, 0.6074], ["Si", 0.7824, 0.0289, 0.7707], ["Mg", 0.7767, 0.1921, 0.8475], ["Mg", 0.3412, 0.313, 0.626], ["Mg", 0.6637, 0.5796, 0.2912], ["O", 0.8623, 0.3894, 0.5237], ["Mg", 0.7874, 0.8856, 0.8716], ["Si", 0.9866, 0.3439, 0.299], ["O", 0.1861, 0.744, 0.5952], ["Mg", 0.0494, 0.9401, 0.4773], ["O", 0.1067, 0.3085, 0.2783], ["Mg", 0.4581, 0.0448, 0.8465], ["N", 0.1824, 0.2605, 0.8212], ["O", 0.4951, 0.8029, 0.6191], ["O", 0.1859, 0.3406, 0.3814], ["Mg", 0.1744, 0.9019, 0.2766], ["O", 0.6174, 0.1918, 0.8892], ["O", 0.1482, 0.3668, 0.7264], ["Mg", 0.0003, 0.1585, 0.3839], ["Mg", 0.4544, 0.5606, 0.5243], ["O", 0.1195, 0.1627, 0.4528], ["N", 0.9055, 0.9743, 0.7565], ["Mg", 0.285, 0.0369, 0.679], ["Mg", 0.3282, 0.8004, 0.6496], ["N", 0.3651, 0.9222, 0.5271], ["O", 0.3621, 0.2389, 0.4022], ["O", 0.9734, 0.9723, 0.8952], ["O", 0.9792, 0.7488, 0.261], ["O", 0.5036, 0.026, 0.4316], ["Mg", 0.2294, 0.9368, 0.782], ["N", 0.2826, 0.0656, 0.8498], ["Mg", 0.1151, 0.1301, 0.2834], ["O", 0.8232, 0.423, 0.8264], ["Mg", 0.1059, 0.1567, 0.7481], ["O", 0.0724, 0.4167, 0.4754], ["Mg", 0.5175, 0.3636, 0.4695], ["Mg", 0.1313, 0.7636, 0.4271], ["Mg", 0.4713, 0.3021, 0.3369], ["O", 0.9, 0.2368, 0.3444], ["O", 0.9704, 0.2971, 0.8748], ["Mg", 0.2569, 0.7095, 0.8594], ["N", 0.7667, 0.2114, 0.6093], ["N", 0.9193, 0.7583, 0.4314], ["Mg", 0.3487, 0.4628, 0.8353], ["O", 0.8677, 0.21, 0.7695], ["Mg", 0.5047, 0.0131, 0.743], ["Si", 0.8869, 0.8282, 0.2533], ["Mg", 0.0388, 0.7508, 0.709], ["Si", 0.8299, 0.5898, 0.4082], ["O", 0.5223, 0.3194, 0.6029], ["N", 0.3088, 0.1135, 0.2945], ["O", 0.9535, 0.5398, 0.7196], ["O", 0.7587, 0.6903, 0.7315], ["O", 0.8606, 0.3366, 0.2618], ["O", 0.2394, 0.8426, 0.7098], ["O", 0.9382, 0.7757, 0.6541], ["N", 0.0885, 0.6682, 0.4996], ["O", 0.8021, 0.8139, 0.3079], ["Mg", 0.5167, 0.8591, 0.5472], ["O", 0.5861, 0.1852, 0.7876], ["Mg", 0.085, 0.8896, 0.8711], ["O", 0.8275, 0.0803, 0.4267], ["Mg", 0.6394, 0.9789, 0.6554], ["Mg", 0.9104, 0.5511, 0.2841], ["Si", 0.2628, 0.3001, 0.4269], ["O", 0.587, 0.1554, 0.2357], ["Si", 0.6897, 0.2896, 0.2684], ["N", 0.4088, 0.5996, 0.7729], ["O", 0.5983, 0.7822, 0.4092], ["Mg", 0.2052, 0.699, 0.3332], ["O", 0.2744, 0.6996, 0.401], ["Mg", 0.0459, 0.1668, 0.8789], ["Mg", 0.9651, 0.2031, 0.4829], ["N", 0.3491, 0.5971, 0.8908], ["N", 0.0787, 0.6947, 0.8909], ["Mg", 0.0319, 0.041, 0.5935], ["O", 0.6273, 0.2431, 0.3285], ["Mg", 0.8332, 0.8727, 0.6841], ["Si", 0.8651, 0.8064, 0.7777], ["N", 0.3747, 0.8648, 0.805], ["Si", 0.8272, 0.1046, 0.5805], ["Si", 0.982, 0.4975, 0.4841], ["Si", 0.3938, 0.0251, 0.4743], ["O", 0.3307, 0.6674, 0.5214], ["Mg", 0.0648, 0.47, 0.6806], ["Si", 0.3156, 0.4996, 0.7225], ["N", 0.8065, 0.4975, 0.6038], ["Mg", 0.0611, 0.3525, 0.8], ["Si", 0.305, 0.2058, 0.8139], ["O", 0.0703, 0.5161, 0.3088], ["O", 0.3134, 0.8324, 0.2739], ["Mg", 0.5886, 0.5786, 0.7772], ["Mg", 0.5371, 0.8202, 0.7957], ["O", 0.585, 0.9654, 0.3378], ["O", 0.1463, 0.836, 0.3509], ["Mg", 0.4947, 0.2815, 0.7454], ["Mg", 0.9852, 0.4799, 0.8783], ["Mg", 0.4885, 0.0324, 0.2926], ["O", 0.8369, 0.596, 0.3461], ["Si", 0.2378, 0.7472, 0.5359], ["Mg", 0.4559, 0.6094, 0.6337], ["N", 0.0134, 0.7989, 0.7859], ["Mg", 0.6201, 0.2423, 0.6462], ["O", 0.6395, 0.6082, 0.6152], ["O", 0.6307, 0.7499, 0.5159], ["Mg", 0.7077, 0.1468, 0.3784], ["N", 0.2855, 0.1354, 0.7485], ["O", 0.7415, 0.7345, 0.8231], ["N", 0.3764, 0.4512, 0.4578], ["Mg", 0.9548, 0.8236, 0.356], ["Mg", 0.6997, 0.8814, 0.3478], ["Mg", 0.9891, 0.7212, 0.5884], ["N", 0.4827, 0.4951, 0.3275], ["O", 0.1226, 0.5565, 0.8091], ["Mg", 0.7486, 0.8035, 0.5793], ["O", 0.6665, 0.5188, 0.4271], ["Mg", 0.785, 0.5648, 0.6785], ["N", 0.9932, 0.1861, 0.5565], ["O", 0.6247, 0.4998, 0.5259], ["N", 0.7146, 0.9884, 0.8326], ["O", 0.2766, 0.6083, 0.6878], ["O", 0.4045, 0.4523, 0.686], ["N", 0.6436, 0.9454, 0.7303], ["Mg", 0.4673, 0.8541, 0.3968], ["Mg", 0.6232, 0.3389, 0.8425], ["O", 0.3358, 0.4596, 0.5839], ["O", 0.4458, 0.1797, 0.4989], ["N", 0.7374, 0.7068, 0.2206], ["Mg", 0.2823, 0.4312, 0.3188], ["O", 0.4793, 0.0487, 0.6675], ["Mg", 0.2678, 0.6969, 0.7575], ["Mg", 0.5283, 0.5765, 0.3996], ["N", 0.4734, 0.3725, 0.8132], ["N", 0.817, 0.9768, 0.6231], ["Mg", 0.2324, 0.0448, 0.3742], ["Si", 0.8635, 0.3815, 0.5875], ["O", 0.0518, 0.0326, 0.3502], ["N", 0.2285, 0.102, 0.6165], ["O", 0.7114, 0.0177, 0.533], ["O", 0.7075, 0.4435, 0.2587], ["O", 0.9278, 0.8379, 0.5412], ["Mg", 0.9702, 0.6003, 0.7969], ["O", 0.662, 0.3687, 0.7048], ["Mg", 0.2602, 0.558, 0.4517], ["Mg", 0.7797, 0.3335, 0.7536], ["O", 0.9956, 0.9841, 0.2369], ["Mg", 0.7031, 0.9165, 0.4678], ["Mg", 0.7668, 0.6835, 0.4914], ["H", 0.335, 0.7969, 0.2437], ["H", 0.6713, 0.7394, 0.2078], ["H", 0.7506, 0.6517, 0.1924], ["H", 0.369, 0.1558, 0.2623], ["H", 0.0724, 0.7063, 0.9292], ["H", 0.4463, 0.6612, 0.9057], ["H", 0.6146, 0.1898, 0.9258], ["H", 0.2936, 0.544, 0.9223]]}, "definitions": "The barrier for holes is the channel's valence edge less the insulator's, and that for electrons is the insulator's conduction edge less the channel's. By our own rule, the glass's valence edge passes over one filled level for every 20 anions, which in oxides usually puts it 0.2 to 0.7 eV under the highest, and with nitrogen can put it further. Its conduction edge passes over up to as many empty levels that are spread over fewer than ten atoms.", "notes_on_the_results": {"why_null": "Most of this design's stacks have no gap, so charge can cross their interfaces and pin the line-up. The mean barriers are left null, as are those of each stack with no gap."}, "run_times": ["r²SCAN and HSE06 on the channel in our DFT code, 2 runs (3 to 12 atoms): 8 to 30 s each on 16 vCPUs (AMD EPYC, Intel Xeon).", "melt, quench and vibrations of the glass with PET-MAD, 6 runs (133 atoms): 2,337 to 3,149 s each on 4 vCPUs (AMD EPYC).", "r²SCAN relaxation of the glass in our DFT code, 6 runs (133 atoms): 149 to 361 s each on 16 vCPUs (AMD EPYC, Intel Xeon).", "levels of the glass in our DFT code, once with HSE06 and twice with dielectric-dependent PBE0, 6 runs (133 atoms): 225 to 472 s each on 16 vCPUs (AMD EPYC, Intel Xeon).", "melt and quench of the film with PET-MAD, 16 runs (161 atoms): 2,232 to 3,647 s each on 4 vCPUs (AMD EPYC).", "relaxation of the sheet on the film with PET-MAD and D3, 16 runs (197 atoms): 511 to 706 s each on 4 vCPUs (AMD EPYC).", "r²SCAN+rVV10 relaxation of the stack in our DFT code, 16 runs (197 atoms): 86 to 236 s each on 16 vCPUs (AMD EPYC, Intel Xeon)."]}